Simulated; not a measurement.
{"formula": "Sc3Ni2Al", "space_group": "P4/mmm", "property": "orbital make-up of the electronic states", "method": {"name": "r²SCAN, with Löwdin's projections of the states", "program": "our DFT code", "known_error": "In our tests on 61 crystals, our DFT code and VASP agreed within 0.05 eV on a centre and 1 point on a share nine times in ten, but another choice of orbitals often changes a share by 10 to 60% of itself, and typically moves a centre by 0.1 eV, or by 0.3 for an early metal's d and 0.7 for a metal's p."}, "notes": ["Our DFT code projects the states on free atoms' orbitals, made orthogonal by Löwdin's method, and our own script averages over energy, so counts and shares are approximate.", "A shell's centre is the mean energy of the middle 80% of its filled states, over all its element's atoms, and its marks are the means around their 10% and 90% points. Its count includes its share of the bonds, so a formally empty shell has one too.", "Energies are from the Fermi level, and states are counted down to −12 eV, or −17 for Sc 3d and Al 3p. A shell may have gaps between its marks, so its centre is a mean and needn't be a level. Weight in a distant band can pull a mark far out, and the centre too.", "Densities of states are of both spins, and are converged to about 5%, except beside narrow peaks and in dips. Those at the Fermi level are averaged over about 0.1 eV, so beside a steep edge they take in its tail.", "The rest of the states lies in shells that aren't named, such as most elements' outer s, or in no orbital, as between the atoms. Most metals' empty p shells aren't projected on, so their neighbours' counts and shares take in part of that weight.", "The d shell of Sc is wide enough to take in part of the neighbours' states, so its weight in the filled states and at the Fermi level can be too high."], "values": {"filled_shells": {"Sc 3d": {"electrons_per_atom": 1.9, "centre_eV": -2.07, "lower_mark_eV": -3.9, "upper_mark_eV": -0.4}, "Ni 3d": {"electrons_per_atom": 8.9, "centre_eV": -2.1, "lower_mark_eV": -2.8, "upper_mark_eV": -1.2}, "Al 3p": {"electrons_per_atom": 2.5, "centre_eV": -2.44, "lower_mark_eV": -5.6, "upper_mark_eV": -0.6}}, "states_at_the_fermi_level_per_eV_per_atom": 0.61, "mean_states_per_eV_per_atom_in_ranges_from_the_fermi_level": {"−1.5 to 0 eV": 0.64, "−0.3 to 0 eV": 0.67, "0 to 0.3 eV": 0.59, "0 to 1.5 eV": 0.89}, "shares_at_the_fermi_level_percent": {"Sc 3d": 45, "Ni 3d": 29, "Al 3p": 9, "the rest": 17}, "states_at_the_fermi_level_per_eV_per_atom_of_its_element": {"Sc 3d": 0.55, "Ni 3d": 0.53, "Al 3p": 0.35}}, "structure": {"cell": {"a": 3.181, "c": 10.017}, "sites": [["Sc", "1a", 0, 0, 0], ["Sc", "2g", 0, 0, 0.3087], ["Ni", "2h", 0.5, 0.5, 0.1601], ["Al", "1d", 0.5, 0.5, 0.5]], "relaxed_in": "r²SCAN", "starting_structure": "a calculated one from the Alexandria database"}, "ground_state": {"method": "r²SCAN", "program": "our DFT code", "energy_above_hull_meV_per_atom": 36, "magnetic_order": "none"}, "notes_on_the_results": {"notes": ["Within 1.5 eV of the Fermi level the density of states, per eV and atom and averaged over about 0.1 eV, is highest (1.48) at +1.00 eV. Within 1.5 eV of the Fermi level it is lowest (0.49) at −0.90 eV.", "The remaining notes are on the crystal's structure and ground state.", "Another structure of this formula, one built by analogy with a form of Mg₃Ni₂Ga, in space group Fd-3m, lies 32 meV per atom below the crystal."]}, "run_times": {"this_property": ["Our DFT code, r²SCAN single point with density of states (6 atoms, 484 k-points, 3,087-point k-mesh for the density of states): 53 s on 4 vCPUs (Intel Xeon)."]}}